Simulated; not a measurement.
{"reaction": "[Fe(NH₂OH)(H₂O)₅]²⁺ + NH₂OH ⇌ [Fe(NH₂OH)₂(H₂O)₄]²⁺ + H₂O", "what": "Binding of NH₂OH, to give Fe(II) with 2 × hydroxylamine, at a net charge of +2", "ligand": {"name": "hydroxylamine", "as_a_neutral_molecule": "NH₂OH", "SMILES_without_its_movable_protons,_and_with_its_donors_numbered": "[NH2:1][O-:2]"}, "about": "An equilibrium in water at 25 °C and infinite dilution, of the sort that decides what wet etches, cleans and polishes dissolve and keep in solution. A complex here has one central atom, and is given in its lowest form found, with whatever number of bound waters that has. Ions and ligands are crossed to fill series, so many of these species would really precipitate, polymerise or react further, or form too slowly to be seen, and none of that is considered.", "series": ["Binding of NH₂OH, to give M(II) with 2 × hydroxylamine, at a net charge of +2", "Binding of L, with a charge of 0, to give Fe(II) with 2 × L, at a net charge of +2", "Binding of NH₂OH, to give Fe(II) with n × hydroxylamine, at a net charge of +2"], "method": {"solvent": "There are two models of the water, both inside a continuum. The fuller one gives each solute 12 explicit outer waters, beyond any that are bound to its centre. The other has no outer waters. The continuum has no hydrogen bonds, and hydrates small or highly charged ions too weakly, so without outer waters a reaction that neutralises charge is often too favourable by many powers of ten.", "structures": "The learned potential OrbMol-v2, with a cheap continuum and corrections from DFT, searched the number of bound waters, the donors, the protons' places, the shape and the conformation. The lowest forms were then relaxed in B3LYP-D4 by PySCF, in C-PCM water with SMD's radii, with def2-SVP on H to F, def2-TZVP on heavier atoms (less the main groups' f functions), and diffuse functions on N, chalcogens and halogens. They were ranked by their free energy in ωB97M-V, the main method, less 8 kJ/mol for each bound water, which is our estimate of its gain from outer waters. The lowest was given outer waters, as were any close second and any likely form with one or two more bound waters, which may last only among outer ones. The lowest of those was then taken, by that method and the potential's vibrations, or by DFT's own where those were in doubt. It's used in every method. The model with no outer waters uses the form from which that cluster was begun, which needn't be its own lowest. Except under its clusters, a species is described below as it is with no outer waters.", "outer_waters": "The learned potential searched about 250 arrangements of the outer waters on that form, and B3LYP-D4 relaxed the whole of the likeliest cluster in which the solute keeps its protons and ligands. Its vibrations are from one-sided differences of DFT's forces, less the potential's estimate of their anharmonic error. A solute X has the chemical potential of X(H₂O)₁₂, less that of (H₂O)₁₂ at a twelfth of the liquid's concentration. One minimum so stands for the liquid's many arrangements. Bound waters may come off as it relaxes, which leaves more than 12 outer ones, and those further ones are subtracted at water's own chemical potential. The solute's conformation isn't searched again among the waters, so it may keep an inner hydrogen bond that they would really open. A free ligand, or an ion with only water's ligands, usually has the mean of two or three independent searches. Any CCSD(T) value with outer waters is ωB97M-V's, plus what CCSD(T) changes in the reaction without them, in which each proton is for this counted as H₃O⁺ less H₂O. There is none if a species has another form among the waters.", "free_energies": "All methods share the terms for nuclear motion: a rigid rotor with B3LYP-D4's unscaled harmonic vibrations, from differences of its forces, with Grimme's free-rotor entropy for modes under about 100 cm⁻¹. Small imaginary wavenumbers, which waters' nearly free turns often give, count as real. The terms include the spin's multiplicity and the symmetry number, which for a complex and its clusters is that of its donors on the nearest ideal polyhedron, halved if it's chiral and its ligand isn't. A linear complex has the whole molecule's, if that is larger. Other forms, conformers and orbital degeneracy aren't counted. Solutes are at 1 mol/L, and water is the pure liquid.", "further_searches": "DFT also relaxed a form of [Fe(NH₂OH)₂(H₂O)₄]²⁺ that was taken from a like ion or from a second search, and compared it with outer waters.", "energies": "Final energies are single points by PySCF, in the def2-TZVPD basis with density fitting, in SMD's continuum of water at 25 °C, with SMD18's radii for Br and I and at least 2 Å for each metal. Elements past Kr have def2's scalar-relativistic core potentials, and there is no other relativity, no spin–orbit coupling and no counterpoise correction. The second continuum is C-PCM, with 1.2 times the van der Waals radii (1.32 Å for H, and at least 2.4 Å for metals) and no surface tensions. The values in a vacuum are on the same structures. There most ions with two or more negative charges don't bind their last electrons, which only the basis holds in. Open shells are unrestricted. Several fillings of the centre's open shell were tried where its levels lie close.", "water": "With outer waters, a water molecule's chemical potential is the step from (H₂O)₁₂ to (H₂O)₁₃, by the means of about 16 searches of each. Without them, it's that of one molecule in the continuum, at 55.34 mol/L.", "properties": "Charges, spins and Wiberg's bond orders are of ωB97M-V's orbitals in SMD, in intrinsic atomic orbitals that are built on the free atoms' Hartree–Fock orbitals. The frontier levels are that calculation's too, where the lowest empty one is often a diffuse state, and the dipole is about the centre of mass.", "tests": "Of 464 species that were searched again with twice the starts, 13 came out over 14 kJ/mol lower with outer waters, which is 2.5 powers of ten in a constant, and 13 as much higher. The largest fall was 25 kJ/mol. Of 925 searches of outer waters on ions that had several, 1 ended over 25 kJ/mol above their middle one, or the lower of two. Such a stray is left out, but wouldn't be noticed in a complex with a ligand, which nearly always has only one. In 189 reactions with no outer waters, ωB97M-V/def2-QZVPPD was 2.9 kJ/mol from the main method on average (4.2% of their free energies' mean size). In 189 reactions with no outer waters, ωB97M-V by Psi4 was 0.9 kJ/mol from the main method on average (1.3% of their free energies' mean size).", "runs": "The runs below include those on rival forms, whose warnings needn't apply to the forms that are used."}, "results": [{"model": "with 12 outer waters", "equation": "[Fe(NH₂OH)(H₂O)₅]²⁺ + NH₂OH ⇌ [Fe(NH₂OH)₂(H₂O)₄]²⁺ + H₂O", "known_error": "Against 553 binding constants that were measured, or follow from measured constants, ωB97M-V's values with 12 outer waters were 2.5 powers of ten off on average (50% of their mean size), with a mean error of +1.8. The other methods' average misses were: PBE0-D3(BJ) 3.3, r²SCAN-D4 2.9, CCSD(T) 2.5 (on 131). Between like-charged cases that differ only in the ion or the ligand, the 2741 changes were off by 67% of their measured mean size, and 92% of the 1754 of a power of ten or more had the right sign. Within one oxidation state, the 2708 changes were off by 67% of their measured mean size, and 92% of the 1736 of a power of ten or more had the right sign. The check of ωB97M-V, whose marks were 2 powers of ten, 50% and 85%, was missed. For the 270 with a ligand that we class, like this one, as binding by one donor, the mean error was +0.3, with a standard deviation of 1.9. For the 78 with this case's charges, the mean error was +2.4, with a standard deviation of 1.8. For the 8 with this ion, the mean error was +4.6, with a standard deviation of 3.8. Too few have this ligand to give an error for those.", "scatter": "Independent searches of one solute's outer waters scatter by about 6 kJ/mol, which here is a standard deviation of about 1.5 in the value.", "log₁₀ K of binding": {"ωB97M-V": 0.3, "PBE0-D3(BJ)": 2.2, "r²SCAN-D4": 1.4}, "agreement": "The 3 methods agree in sign, and span 1.9. They share the structures and the model of the water, whose errors aren't in that spread."}, {"model": "with no outer waters", "equation": "[Fe(NH₂OH)(H₂O)₅]²⁺ + NH₂OH ⇌ [Fe(NH₂OH)₂(H₂O)₄]²⁺ + H₂O", "known_error": "Against 553 binding constants that were measured, or follow from measured constants, ωB97M-V's values with no outer waters were 9.3 powers of ten off on average (185% of their mean size), with a mean error of +9.3. The other methods' average misses were: PBE0-D3(BJ) 10.0, r²SCAN-D4 10.1, LC-ωPBE-D3(BJ) 10.4, CCSD(T) 9.1 (on 188). Between like-charged cases that differ only in the ion or the ligand, the 2741 changes were off by 121% of their measured mean size, and 93% of the 1754 of a power of ten or more had the right sign. Within one oxidation state, the 2708 changes were off by 120% of their measured mean size, and 93% of the 1736 of a power of ten or more had the right sign. The check of ωB97M-V, whose marks were 2 powers of ten, 50% and 85%, was missed. For the 270 with a ligand that we class, like this one, as binding by one donor, the mean error was +6.9, with a standard deviation of 5.1. For the 78 with this case's charges, the mean error was +4.3, with a standard deviation of 3.5. For the 8 with this ion, the mean error was +8.9, with a standard deviation of 8.7. Too few have this ligand to give an error for those.", "log₁₀ K of binding": {"ωB97M-V": 2.8, "PBE0-D3(BJ)": 3.6, "r²SCAN-D4": 3.4, "LC-ωPBE-D3(BJ)": 3.6}, "agreement": "The 4 methods agree in sign, and span 0.8, or 29% of ωB97M-V's value. They share the structures and the model of the water, whose errors aren't in that spread.", "in_another_continuum": {"ωB97M-V in C-PCM": 2.6}}], "free_energy's_parts_kJ_per_mol": {"ωB97M-V energy in a vacuum": -13.3, "ωB97M-V SMD solvation": -21.3, "B3LYP-D4 nuclear motion, with spin and symmetry": 18.7, "total with no outer waters": -15.8, "ωB97M-V change to the model with outer waters": 14.4, "total with 12 outer waters": -1.4}, "species": [{"species": "[Fe(NH₂OH)(H₂O)₅]²⁺", "spin": "quintet", "spins_tried": ["quintet"], "ωB97M-V_⟨S²⟩": 6.006, "coordination_number": 6, "shape": "octahedral", "opposite_each_other": ["H₂O and H₂O", "H₂O and H₂O", "H₂O and O on N of NH₂OH"], "bonds_to_the_centre": [{"donor": "O on N of NH₂OH", "B3LYP-D4_lengths_Å": [2.026], "ωB97M-V_bond_orders": [0.28]}, {"donor": "H₂O", "B3LYP-D4_lengths_Å": [2.167, 2.168, 2.187, 2.19, 2.208], "ωB97M-V_bond_orders": [0.15, 0.15, 0.15, 0.14, 0.14]}], "ωB97M-V_charges_e": {"Fe": 1.42, "NH₂OH": 0.13, "H₂O, on average": 0.09}, "ωB97M-V_spin_on_the_centre": 3.78, "the_ligands'_movable_protons_are_on": {"amine N": 1}, "most_positive_proton": {"on": "O", "ωB97M-V_charge_e": 0.436, "B3LYP-D4_bond_length_Å": 0.971}, "ωB97M-V_levels_eV": {"highest filled": -8.766, "lowest empty": 0.371}, "ωB97M-V_dipole_D": 5.25, "ωB97M-V_SMD_solvation_energy_kJ_per_mol": -876.1, "B3LYP-D4_zero_point_energy_kJ_per_mol": 432.9, "symmetry_number": 4, "searched": {"relaxations by the learned potential": 528, "constitutions ranked by DFT": 58, "forms that DFT began to relax": 10}, "other_forms": [{"form": "[Fe(NH₂OH)(H₂O)₅]²⁺", "spin": "quintet", "shape": "octahedral", "donors": {"O on NH of NH₂OH": 1, "H₂O": 5}, "the_ligands'_movable_protons_are_on": {"O on N, bound to the centre": 1}, "free_energy_above_it_with_no_outer_waters_kJ_per_mol": {"ωB97M-V": 18.8, "PBE0-D3(BJ)": 20.3, "r²SCAN-D4": 23.2, "LC-ωPBE-D3(BJ)": 21.1}}, {"form": "[Fe(NH₂OH)(H₂O)₄]²⁺", "spin": "quintet", "shape": "trigonal bipyramidal", "donors": {"O on N of NH₂OH": 1, "H₂O": 4}, "the_ligands'_movable_protons_are_on": {"amine N": 1}, "free_energy_above_it_with_no_outer_waters_kJ_per_mol": {"ωB97M-V": 13.0, "PBE0-D3(BJ)": 9.0, "r²SCAN-D4": 11.8, "LC-ωPBE-D3(BJ)": 7.2}}], "its_clusters_with_outer_waters": [{"hydrogen_bonds_given_to_the_outer_waters": 12, "hydrogen_bonds_taken_from_them": 3, "ωB97M-V_charge_on_them_e": 0.51, "B3LYP-D4_bonds_to_the_centre_Å": {"O on N of NH₂OH": [2.105], "H₂O": [2.136, 2.157, 2.181, 2.188, 2.205]}, "ωB97M-V_chemical_potential_less_that_with_no_outer_waters_kJ_per_mol": -39.0}]}, {"species": "NH₂OH", "spin": "singlet", "the_ligands'_movable_protons_are_on": {"O on N": 1}, "most_positive_proton": {"on": "O", "ωB97M-V_charge_e": 0.421, "B3LYP-D4_bond_length_Å": 0.969}, "ωB97M-V_most_negative_donor's_charge_e": -0.55, "ωB97M-V_levels_eV": {"highest filled": -10.035, "lowest empty": 1.509}, "ωB97M-V_dipole_D": 0.78, "ωB97M-V_SMD_solvation_energy_kJ_per_mol": -21.9, "B3LYP-D4_zero_point_energy_kJ_per_mol": 104.1, "symmetry_number": 1, "searched": {"relaxations by the learned potential": 132, "constitutions ranked by DFT": 2, "forms that DFT began to relax": 3}, "its_clusters_with_outer_waters": [{"hydrogen_bonds_given_to_the_outer_waters": 2, "hydrogen_bonds_taken_from_them": 2, "ωB97M-V_charge_on_them_e": -0.06, "ωB97M-V_chemical_potential_less_that_with_no_outer_waters_kJ_per_mol": 6.5}, {"hydrogen_bonds_given_to_the_outer_waters": 2, "hydrogen_bonds_taken_from_them": 2, "ωB97M-V_charge_on_them_e": -0.05, "ωB97M-V_chemical_potential_less_that_with_no_outer_waters_kJ_per_mol": 9.8}, {"hydrogen_bonds_given_to_the_outer_waters": 1, "hydrogen_bonds_taken_from_them": 2, "ωB97M-V_charge_on_them_e": -0.06, "ωB97M-V_chemical_potential_less_that_with_no_outer_waters_kJ_per_mol": 15.2}]}, {"species": "[Fe(NH₂OH)₂(H₂O)₄]²⁺", "spin": "quintet", "spins_tried": ["quintet"], "ωB97M-V_⟨S²⟩": 6.006, "coordination_number": 6, "shape": "octahedral", "opposite_each_other": ["H₂O and H₂O", "H₂O and O on N of NH₂OH", "H₂O and amine N of NH₂OH"], "bonds_to_the_centre": [{"donor": "O on N of NH₂OH", "B3LYP-D4_lengths_Å": [2.066], "ωB97M-V_bond_orders": [0.24]}, {"donor": "amine N of NH₂OH", "B3LYP-D4_lengths_Å": [2.23], "ωB97M-V_bond_orders": [0.18]}, {"donor": "H₂O", "B3LYP-D4_lengths_Å": [2.155, 2.164, 2.174, 2.204], "ωB97M-V_bond_orders": [0.16, 0.15, 0.15, 0.14]}], "ωB97M-V_charges_e": {"Fe": 1.41, "NH₂OH, on average": 0.11, "H₂O, on average": 0.09}, "ωB97M-V_spin_on_the_centre": 3.77, "the_ligands'_movable_protons_are_on": {"O on N": 1, "amine N": 1}, "most_positive_proton": {"on": "O", "ωB97M-V_charge_e": 0.437, "B3LYP-D4_bond_length_Å": 0.971}, "ωB97M-V_levels_eV": {"highest filled": -8.757, "lowest empty": 0.397}, "ωB97M-V_dipole_D": 10.59, "ωB97M-V_SMD_solvation_energy_kJ_per_mol": -888.5, "B3LYP-D4_zero_point_energy_kJ_per_mol": 482.4, "symmetry_number": 1, "searched": {"relaxations by the learned potential": 220, "constitutions ranked by DFT": 32, "forms that DFT began to relax": 9}, "other_forms": [{"form": "[Fe(NH₂OH)₂(H₂O)₄]²⁺", "spin": "quintet", "shape": "octahedral", "donors": {"O on N of NH₂OH": 2, "H₂O": 4}, "the_ligands'_movable_protons_are_on": {"amine N": 2}, "free_energy_above_it_with_no_outer_waters_kJ_per_mol": {"ωB97M-V": 15.1, "PBE0-D3(BJ)": 13.5, "r²SCAN-D4": 8.6, "LC-ωPBE-D3(BJ)": 15.2}}, {"form": "[Fe(NH₂OH)₂(H₂O)₃]²⁺", "spin": "quintet", "shape": "trigonal bipyramidal", "donors": {"O on N of NH₂OH": 2, "H₂O": 3}, "the_ligands'_movable_protons_are_on": {"amine N": 2}, "free_energy_above_it_with_no_outer_waters_kJ_per_mol": {"ωB97M-V": 22.2, "PBE0-D3(BJ)": 17.8, "r²SCAN-D4": 17.1, "LC-ωPBE-D3(BJ)": 17.3}}], "B3LYP-D4_harmonic_wavenumbers_cm⁻¹": "92i 37 52 72 76 96 99 107 118 122 127 138 140 161 200 211 238 255 261 275 285 301 318 329 336 345 360 371 474 499 507 522 532 722 992 1063 1189 1198 1198 1316 1505 1522 1572 1575 1578 1581 1582 1591 1621 3289 3354 3406 3448 3451 3520 3749 3751 3755 3756 3825 3829 3832 3833", "B3LYP-D4_atoms_Å": "Fe 0.000 0.000 0.000; N 1.966 0.036 1.051; O 2.694 1.222 0.748; H 2.569 -0.750 0.787; H 1.883 0.002 2.072; N 0.681 1.987 -2.093; O 0.555 1.857 -0.717; H -0.204 2.304 -2.518; H 1.408 2.680 -2.327; O -0.304 -1.990 0.768; O -1.884 0.009 -1.085; O -1.012 0.776 1.749; O 0.897 -0.845 -1.828; H 2.081 1.695 0.131; H 0.939 1.078 -2.522; H -1.042 -2.107 1.388; H -0.391 -2.706 0.117; H -2.048 -0.687 -1.742; H -2.705 0.084 -0.574; H -0.496 1.286 2.394; H -1.841 1.266 1.628; H 0.361 -1.414 -2.403; H 1.765 -1.275 -1.765", "forms_compared_with_outer_waters": {"about": "Each is from its own search, and as DFT left it. Their free energies are by ωB97M-V and B3LYP-D4's vibrations, since the learned potential's were in doubt here.", "forms": [{"form": "[Fe(NH₂OH)₂(H₂O)₄]²⁺", "spin": "quintet", "shape": "octahedral", "donors": {"amine N of NH₂OH": 1, "O on N of NH₂OH": 1, "H₂O": 4}, "the_ligands'_movable_protons_are_on": {"O on N": 1, "amine N": 1}, "free_energy_kJ_per_mol": 0}, {"form": "[Fe(NH₂OH)₂(H₂O)₄]²⁺", "spin": "quintet", "shape": "octahedral", "donors": {"O on N of NH₂OH": 2, "H₂O": 4}, "the_ligands'_movable_protons_are_on": {"amine N": 2}, "free_energy_kJ_per_mol": 7}]}, "its_clusters_with_outer_waters": [{"hydrogen_bonds_given_to_the_outer_waters": 9, "hydrogen_bonds_taken_from_them": 6, "ωB97M-V_charge_on_them_e": 0.28, "B3LYP-D4_bonds_to_the_centre_Å": {"O on N of NH₂OH": [2.13], "amine N of NH₂OH": [2.243], "H₂O": [2.152, 2.165, 2.177, 2.19]}, "ωB97M-V_chemical_potential_less_that_with_no_outer_waters_kJ_per_mol": -23.1}], "the_first_cluster's_B3LYP-D4_atoms_Å": "Fe 0.000 0.000 0.000; N 1.760 0.087 1.389; O 2.449 1.331 1.261; H 2.453 -0.645 1.206; H 1.501 0.002 2.377; N 0.968 2.242 -1.755; O 0.584 2.002 -0.435; H 0.126 2.505 -2.319; H 1.671 2.992 -1.800; O -0.159 -2.079 0.534; O -1.662 0.051 -1.405; O -1.352 0.553 1.598; O 1.175 -0.538 -1.768; H 1.882 1.816 0.593; H 1.359 1.367 -2.154; H -0.590 -2.170 1.423; H 0.735 -2.522 0.601; H -1.623 -0.696 -2.049; H -2.544 0.097 -0.977; H -1.099 1.321 2.185; H -2.251 0.747 1.235; H 0.644 -1.101 -2.373; H 2.052 -0.974 -1.624; O -0.825 4.004 0.670; H -0.384 4.852 0.512; H -0.263 3.315 0.220; O -3.171 3.470 -0.721; H -2.401 3.751 -0.172; H -2.750 3.204 -1.567; O -1.510 -1.880 2.869; H -1.518 -0.929 2.603; H -0.976 -1.915 3.678; O 1.992 2.571 3.718; H 2.407 3.444 3.797; H 2.289 2.225 2.848; O -3.651 0.975 0.214; H -3.592 1.919 -0.098; H -4.564 0.831 0.506; O -1.625 2.414 -2.812; H -1.843 2.338 -3.753; H -1.713 1.505 -2.436; O -0.849 -1.916 -3.067; H -1.040 -2.742 -2.550; H -1.086 -2.101 -3.988; O 3.588 -1.586 -1.144; H 4.100 -0.818 -0.774; H 4.155 -1.991 -1.818; O 4.802 0.569 -0.029; H 4.032 0.974 0.431; H 5.083 1.230 -0.680; O 2.244 -3.240 0.574; H 2.814 -2.670 0.002; H 2.679 -3.253 1.440; O -0.716 2.684 3.087; H -0.747 3.302 2.322; H 0.231 2.670 3.360; O -1.253 -3.889 -1.263; H -2.187 -4.058 -1.067; H -0.946 -3.276 -0.553"}], "run_times": ["a search by a learned potential (OrbMol-v2, with a cheap continuum), with single points by B3LYP-D4 in C-PCM water in PySCF, 3 runs (3 to 24 atoms): 18 to 425 s each on 8 vCPUs (AMD EPYC).", "relaxation of the likeliest forms by B3LYP-D4 in C-PCM water, in PySCF, 4 runs (21 to 24 atoms): 253 to 2,000 s each on 8 vCPUs (AMD EPYC).", "a search by a learned potential (OrbMol-v2, with a cheap continuum), with single points and forces by B3LYP-D4 in C-PCM water in PySCF, 2 runs (24 atoms): 582 to 822 s each on 8 vCPUs (AMD EPYC, Intel Xeon).", "relaxation of the likeliest forms by B3LYP-D4 in C-PCM water, in PySCF, 2 runs (3 to 5 atoms): 17 to 33 s each on 4 vCPUs (AMD EPYC).", "vibrations by B3LYP-D4 in C-PCM water, in PySCF, 2 runs (3 to 5 atoms): 5 to 11 s each on 4 vCPUs (AMD EPYC).", "def2-TZVPD single points in PySCF, in four functionals in SMD water, and in ωB97M-V also in C-PCM and a vacuum, 13 runs (3 to 23 atoms): 11 to 1,012 s each on 4 vCPUs (AMD EPYC, Intel Xeon).", "vibrations by B3LYP-D4 in C-PCM water, in PySCF, 6 runs (18 to 23 atoms): 347 to 1,131 s each on 16 vCPUs (AMD EPYC, Intel Xeon).", "a search of outer waters by a learned potential (OrbMol-v2, with a cheap continuum), 6 runs (41 to 59 atoms): 557 to 1,181 s each on 32 vCPUs (AMD EPYC, Intel Xeon).", "relaxation with outer waters by B3LYP-D4 in C-PCM water, in PySCF, 4 runs (41 to 57 atoms): 406 to 1,767 s each on 16 vCPUs (AMD EPYC).", "def2-TZVPD single points in PySCF, in three functionals in SMD water, 3 runs (57 to 59 atoms): 1,115 to 1,639 s each on 32 vCPUs (AMD EPYC).", "vibrations with outer waters by B3LYP-D4 in C-PCM water, in PySCF, 15 runs (41 to 59 atoms): 809 to 3,421 s each on 32 vCPUs (AMD EPYC, Intel Xeon).", "def2-TZVPD single points in PySCF, in three functionals in SMD water, 3 runs (41 atoms): 702 to 901 s each on 8 vCPUs (AMD EPYC, Intel Xeon).", "a search by a learned potential (OrbMol-v2, with a cheap continuum), with single points and forces by B3LYP-D4 in C-PCM water in PySCF (26 atoms): 855 s on 16 vCPUs (AMD EPYC).", "relaxation of the likeliest forms by B3LYP-D4 in C-PCM water, in PySCF (23 atoms): 445 s on 16 vCPUs (AMD EPYC).", "relaxation with outer waters by B3LYP-D4 in C-PCM water, in PySCF, 2 runs (59 atoms): 1,821 to 1,982 s each on 32 vCPUs (AMD EPYC)."]}